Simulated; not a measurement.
{"title": "On fluorinated anatase TiO₂(101), with 10.3 F per nm², one Ti atom takes 1 acac in exchange for the surface's halide", "sort": "ligand exchange", "process": "A model of a step in thermal atomic layer etching. Materials and reagents are varied systematically, so this pair needn't be a known or workable etch.", "surface": "fluorinated anatase TiO₂(101), with 10.3 F per nm². The reacting atom is one of the top Ti atoms, chosen for its bonds to F. It starts with 4 O and 2 F as neighbours, of which 1 F is terminal.", "notation": "Each energy is that of its equation's right side less the left, so it's negative where energy is released. What isn't in square brackets is a gas. acac is acetylacetonate.", "series": [{"series": "On fluorides and fluorinated surfaces, a metal atom takes 1 acac in exchange for the surface's halide", "what_changes": "the surface", "here": "fluorinated anatase TiO₂(101), with 10.3 F per nm²"}, {"series": "On fluorinated anatase TiO₂(101), with 10.3 F per nm², one Ti atom takes 1 of an anionic ligand in exchange for the surface's halide", "what_changes": "the ligand", "here": "acac"}, {"series": "On fluorinated anatase TiO₂(101), with 10.3 F per nm², one Ti atom takes one acac after another", "what_changes": "their number", "here": 1}], "method": {"slab": "The slab was cut from the bulk crystal, with 4 corrugated layers, of which the lowest is held. Some of the top layer's O were each exchanged for two F, at places that were sought with the learned potential PET-MAD and ranked in r²SCAN+rVV10. Its back has the same ending, which is held too. For this record DFT relaxed all but the 42 held atoms of the slab's 156 (Ti₄₈O₈₄F₂₄), in a periodic cell of 11.33 by 10.25 Å at 90° (1.16 nm²) that is 35 Å high.", "dft": "Plane-wave PAW DFT in our DFT code, with a cutoff of 570 eV (around which the plane waves fade out), a 2×2 mesh of k-points shifted from Γ by 0.5 and 0.5 of a step, Gaussian smearing of 0.02 eV and a dipole correction. Each gas is one molecule in a box, at the same cutoff. Structures were converged on r²SCAN+rVV10's own forces, to 0.03 eV/Å unless a doubt says otherwise, by our optimiser, in which a learned potential only chooses the next point. Each energy is then a single point with a search for lower electronic states, magnetic ones included. The values in HSE06-D3(BJ), rev-vdW-DF2, RPBE and ωB97M-V are such single points on r²SCAN+rVV10's structures, and not those methods' own minima or saddles. RPBE has no dispersion term, so can put a state that dispersion binds, as it does a large adsorbed molecule, far too high.", "search": "Each changed surface was searched with the potential PET-MAD-S 1.6, learned from r²SCAN without spin, with D3(BJ) added, in 144 to 576 relaxations from random starts, short hot dynamics, ligands placed anew and hops of anions. Only forms in which every ligand is whole and bonded to the reacting atom, and no other metal atom has moved by over 1.6 Å, were counted. Those counts include a deeper search, from new starts and with more moves of anions, for the surface without its Ti atom and 4 F. The vacancy was also searched without the limit on moves, which found nothing over 0.1 eV below the given form. More starts were then made from these states' forms and their relatives' (with other ligands, or more or fewer, on this slab or a like one), and most were first relaxed and ranked with a second learned potential. Such a start led DFT to the given form of [the surface without its Ti atom and 4 F]. This record's counts and times leave out that ranking, and the starts that weren't kept. Molecules' shapes and spins were searched with the learned potential OrbMol-v2. DFT relaxed the lowest one or few of each, and its own lowest is given. A lower form may exist."}, "known_errors": ["This sort missed our check against the temperatures at which chlorosilanes and TiCl₄ begin to etch fluoride powders, which tests only an order. Over 17 cases, the energy of an atom's whole removal from one flat face in r²SCAN+rVV10 put 28 of 38 like pairs (74%) in the measured order, where the mark was 75% and chance gives 50%. Those cases rest on seven slabs, and no other ligand or sort of surface was tested.", "A search with twice the effort and another seed led DFT to a form of one of the changed surfaces over 0.1 eV lower in 11 of 46 repeated cases (by up to 1.33 eV). Those repeats were made without any deeper search. On halides, slabs with 1.5 to 2.1 times the atoms changed 12 cases' energies by 0.076 eV on average (2.1% of their mean size), and by at most 0.22. VASP, on the same structures and where it found the same total moments, changed 26 cases' energies by 0.035 eV on average (1.3% of their mean size), and by at most 0.18. A finer k-mesh changed 24 cases' energies by 0.007 eV on average (0.2% of their mean size), and by at most 0.08.", "With two or more ligands on the atom, one search alone can miss a far lower form. ", "Molecules and crystals passed our check of the changes between like cases, against measured or tabulated enthalpies, which include the vibrations that these energies lack. r²SCAN+rVV10's mean errors, with their shares of the enthalpies' mean size, were 0.17 eV (5%) for 19 sublimations of halides, 0.10 eV (9%) for 13 gaseous dimers and adducts, 0.31 eV (33%) for 9 gas reactions that each exchange two to four F for Cl (half of it from InF₃ alone) and 0.33 eV (35%) for 4 reactions that form gaseous acetylacetonates. In the first two groups its values mostly lie above the enthalpies. On r²SCAN+rVV10's structures the four shares were 4, 8, 50 and 52% in HSE06-D3(BJ); 11, 10, 39 and 46% in rev-vdW-DF2; 43, 42, 41 and 53% in RPBE; 4, 5, 35 and 24% in ωB97M-V.", "Energies are electronic ones, extrapolated to no smearing, with no zero-point, thermal or entropy terms and no spin–orbit coupling. They hold for this slab and coverage, and the slab's size wasn't varied for this case.", "These are differences between minima. No barrier was calculated, nor any decomposition of the ligands, and each gas is the one written molecule, though some would condense or form larger ones."], "values": [{"quantity": "energy to take up the last ligand from its acid", "definition": "[the starting surface] + Hacac → [the surface with 1 acac on its Ti atom and 1 F fewer] + HF", "eV": {"r²SCAN+rVV10": -0.22, "HSE06-D3(BJ)": -0.22, "rev-vdW-DF2": -0.1, "RPBE": 0.82, "ωB97M-V": -0.22}, "agreement": "The 4 methods with dispersion agree on the sign, and span 0.12 eV, or 55% of r²SCAN+rVV10's value. RPBE, without dispersion, has the opposite sign to r²SCAN+rVV10."}, {"quantity": "energy for the atom to leave with its ligands", "definition": "[the surface with 1 acac on its Ti atom and 1 F fewer] → [the surface without its Ti atom and 4 F] + TiF₃(acac)", "eV": {"r²SCAN+rVV10": 3.69, "HSE06-D3(BJ)": 3.75, "rev-vdW-DF2": 2.97, "RPBE": 0.61, "ωB97M-V": 3.66}, "agreement": "The 4 methods with dispersion agree on the sign, and span 0.78 eV, or 21% of r²SCAN+rVV10's value. RPBE, without dispersion, has the same sign as r²SCAN+rVV10."}, {"quantity": "energy for the atom to leave as its plain halide", "definition": "[the starting surface] → [the surface without its Ti atom and 4 F] + TiF₄", "eV": {"r²SCAN+rVV10": 3.5, "HSE06-D3(BJ)": 3.53, "rev-vdW-DF2": 2.78, "RPBE": 1.11, "ωB97M-V": 3.47}, "agreement": "The 4 methods with dispersion agree on the sign, and span 0.75 eV, or 21% of r²SCAN+rVV10's value. RPBE, without dispersion, has the same sign as r²SCAN+rVV10."}, {"quantity": "energy of the whole removal from this site", "definition": "[the starting surface] + Hacac → [the surface without its Ti atom and 4 F] + TiF₃(acac) + HF", "eV": {"r²SCAN+rVV10": 3.48, "HSE06-D3(BJ)": 3.52, "rev-vdW-DF2": 2.87, "RPBE": 1.43, "ωB97M-V": 3.44}, "agreement": "The 4 methods with dispersion agree on the sign, and span 0.65 eV, or 19% of r²SCAN+rVV10's value. RPBE, without dispersion, has the same sign as r²SCAN+rVV10."}, {"quantity": "energy to take up the last ligand from another reagent", "definition": "[the starting surface] + Sn(acac)₂ → [the surface with 1 acac on its Ti atom and 1 F fewer] + SnF(acac)", "eV": {"r²SCAN+rVV10": -0.45, "HSE06-D3(BJ)": -0.45, "rev-vdW-DF2": -0.36, "RPBE": 0.26, "ωB97M-V": -0.37}, "agreement": "The 4 methods with dispersion agree on the sign, and span 0.09 eV, or 20% of r²SCAN+rVV10's value. RPBE, without dispersion, has the opposite sign to r²SCAN+rVV10."}, {"quantity": "energy of the whole removal from this site by that reagent", "definition": "[the starting surface] + Sn(acac)₂ → [the surface without its Ti atom and 4 F] + TiF₃(acac) + SnF(acac)", "eV": {"r²SCAN+rVV10": 3.25, "HSE06-D3(BJ)": 3.3, "rev-vdW-DF2": 2.61, "RPBE": 0.87, "ωB97M-V": 3.29}, "agreement": "The 4 methods with dispersion agree on the sign, and span 0.69 eV, or 21% of r²SCAN+rVV10's value. RPBE, without dispersion, has the same sign as r²SCAN+rVV10."}], "notes": ["Around the vacancy, 1 of the surface's own O has changed site. That state's energy includes this, on which the methods can differ much."], "states": {"about": "All of these are r²SCAN+rVV10's, unless a key names another method. An atom's number is its place in the cell, and a bonded neighbour is any atom within about 1.3 times the sum of the covalent radii. A slab's gap and edges are those of the whole thin slab at its k-points, surface states and underside included, so they aren't the material's own. Those points omit Γ, so they can overstate even the slab's gap, and serve only to compare states. Where a molecule has no bound empty level, its LUMO is a state of its box. The dipole is the whole cell's, and is positive where its positive end is on top. Numbers differ from state to state. Positions are those of the reacting atom, its ligands and their bonded neighbours, or of the atoms around a vacancy, with the vacuum along +z.", "each": [{"state": "the starting surface", "formula": "Ti₄₈O₈₄F₂₄", "bonded_neighbours_Å": {"Ti144": "F156 1.75, F150 1.99, O138 1.93, O137 1.93, O131 1.97, O118 2.07"}, "bonds_that_tie_it_to_the_surface_Å": {"Ti144": [1.93, 1.93, 1.97, 1.99, 2.07]}, "bader_charges_e": {"Ti144": 2.42}, "gap_eV": {"r²SCAN+rVV10": 2.98, "HSE06-D3(BJ)": 4.13}, "band_edges_from_the_vacuum_eV": {"r²SCAN+rVV10": {"highest_filled": -9.61, "lowest_empty": -6.63}, "HSE06-D3(BJ)": {"highest_filled": -10.48, "lowest_empty": -6.35}}, "dipole_e_Å": -0.02, "positions_Å": "O118 7.54 7.32 17.61; O131 7.54 4.38 18.50; O137 9.43 5.88 19.04; O138 5.65 5.88 19.03; Ti144 7.54 6.17 19.33; F150 7.54 8.07 19.91; F156 7.54 5.75 21.02"}, {"state": "the surface with 1 acac on its Ti atom and 1 F fewer", "formula": "Ti₄₈C₅H₇O₈₆F₂₃", "other_starts_relaxed_by_dft_lie_higher_by_eV": [0.64, 0.84], "bonded_neighbours_Å": {"Ti144": "O156 1.90, O138 1.91, O162 1.99, O137 2.07, O131 2.13, O118 2.18, F150 2.00"}, "bonds_that_tie_it_to_the_surface_Å": {"Ti144": [1.91, 2.0, 2.07, 2.13, 2.18]}, "ligands'_bonds_to_metal_atoms_Å": ["acac: O156–Ti144 1.90, O162–Ti144 1.99"], "rise_from_its_starting_place_Å": 0.22, "bader_charges_e": {"Ti144": 2.38, "O156": -1.17, "O162": -1.16, "sum over the ligands": -0.36}, "gap_eV": {"r²SCAN+rVV10": 1.96, "HSE06-D3(BJ)": 2.75}, "band_edges_from_the_vacuum_eV": {"r²SCAN+rVV10": {"highest_filled": -6.91, "lowest_empty": -4.95}, "HSE06-D3(BJ)": {"highest_filled": -7.4, "lowest_empty": -4.65}}, "dipole_e_Å": 1.06, "positions_Å": "O118 7.44 7.34 17.65; O131 7.50 4.42 18.47; O137 9.38 5.93 19.03; O138 5.62 5.85 19.00; Ti144 7.40 6.27 19.55; F150 8.10 8.11 19.84; O156 7.85 5.09 20.97; C157 7.42 4.83 22.17; C158 7.96 3.57 22.76; C159 6.55 5.67 22.83; C160 6.06 6.83 22.21; C161 5.18 7.80 22.91; O162 6.34 7.11 21.00; H163 7.68 3.47 23.81; H164 9.04 3.54 22.64; H165 7.56 2.73 22.19; H166 6.25 5.45 23.84; H167 5.53 8.82 22.71; H168 5.15 7.61 23.98; H169 4.18 7.72 22.50"}, {"state": "Hacac", "formula": "C₅H₈O₂", "bonded_neighbours_Å": {"H1": "O8 1.03"}, "bader_charges_e": {"H1": 0.65, "O8": -1.2}}, {"state": "HF", "formula": "HF", "bonded_neighbours_Å": {"H1": "F2 0.92"}, "bader_charges_e": {"H1": 0.72, "F2": -0.72}}, {"state": "the surface without its Ti atom and 4 F", "formula": "Ti₄₇O₈₄F₂₀", "other_starts_relaxed_by_dft_lie_higher_by_eV": [0.09, 0.11, 0.27], "bonded_neighbours_Å": {"F151": "Ti123 1.98, Ti141 2.00", "O138": "Ti121 1.79, Ti140 1.85", "O118": "Ti124 1.79, Ti108 1.86", "O131": "Ti123 1.77, Ti121 1.84", "Ti123": "O131 1.77, O111 1.88, O115 1.97, O130 2.08, F151 1.98, F147 1.98", "Ti124": "O114 1.78, O118 1.79, O129 1.93, O127 1.93, O135 2.14", "Ti140": "O120 1.80, O137 1.84, O138 1.85, O134 1.94, O128 2.07", "Ti141": "F148 1.76, F151 2.00, F144 2.04, O134 1.86, O130 1.89, O117 2.06"}, "gap_eV": {"r²SCAN+rVV10": 2.94, "HSE06-D3(BJ)": 4.1}, "dipole_e_Å": 0.5, "positions_Å": "O118 18.85 7.41 17.59; Ti123 9.31 3.95 18.30; Ti124 18.87 9.12 18.12; O131 7.54 3.99 18.49; O138 16.89 5.73 19.19; Ti140 15.12 6.24 19.05; Ti141 11.41 6.06 19.31; F151 9.44 5.80 19.01"}, {"state": "TiF₃(acac)", "formula": "TiC₅H₇O₂F₃", "other_starts_relaxed_by_dft_lie_higher_by_eV": [0.06], "bonded_neighbours_Å": {"Ti1": "F4 1.76, F2 1.76, F3 1.78, O5 1.95, O11 2.02"}, "bader_charges_e": {"Ti1": 2.42, "F2": -0.62, "F3": -0.63, "F4": -0.62, "O5": -1.21, "O11": -1.22}, "homo_lumo_gap_eV": {"r²SCAN+rVV10": 3.72, "HSE06-D3(BJ)": 4.6}, "positions_Å": "Ti1 9.57 7.59 9.47; F2 10.37 6.14 8.88; F3 8.18 6.81 10.25; F4 10.29 8.31 10.91; O5 8.26 8.56 8.40; C6 8.31 9.45 7.46; C7 6.97 9.89 6.96; C8 9.48 9.97 6.95; C9 10.73 9.55 7.43; C10 12.00 10.11 6.88; O11 10.85 8.69 8.35; H12 6.40 10.31 7.79; H13 7.06 10.63 6.16; H14 6.42 9.02 6.60; H15 9.44 10.70 6.17; H16 12.58 10.55 7.69; H17 12.60 9.29 6.47; H18 11.82 10.85 6.10"}, {"state": "TiF₄", "formula": "TiF₄", "bonded_neighbours_Å": {"Ti1": "F4 1.75, F5 1.75, F3 1.75, F2 1.75"}, "bader_charges_e": {"Ti1": 2.42, "F5": -0.61}}, {"state": "Sn(acac)₂", "formula": "SnC₁₀H₁₄O₄", "bonded_neighbours_Å": {"Sn1": "O8 2.15, O22 2.15, O2 2.26, O16 2.26"}, "bader_charges_e": {"Sn1": 1.45, "O22": -1.25}}, {"state": "SnF(acac)", "formula": "SnC₅H₇O₂F", "bonded_neighbours_Å": {"Sn1": "F2 1.96, O9 2.13, O3 2.13"}, "bader_charges_e": {"Sn1": 1.44, "F2": -0.76, "O9": -1.25}}]}, "run_times": ["r²SCAN+rVV10 relaxation in our DFT code, with the learned potential PET-MAD choosing the steps, 12 runs (151 to 169 atoms): 128 to 581 s each on 16 vCPUs (AMD EPYC, AMD EPYC 9755, Intel Xeon).", "r²SCAN+rVV10 single point in our DFT code, with a search for lower electronic states, 12 runs (151 to 169 atoms): 358 to 1,608 s each on 16 vCPUs (AMD EPYC, AMD EPYC 9755, Intel Xeon).", "search for low forms with the learned potential PET-MAD and D3(BJ), 5 runs (151 to 169 atoms): 2,053 to 4,584 s each on 16 vCPUs (AMD EPYC, Intel Xeon).", "search for low forms with the learned potential PET-MAD and D3(BJ) (156 atoms): 3,564 s on 32 vCPUs (AMD EPYC).", "rev-vdW-DF2 single point in our DFT code, with a search for lower electronic states, 4 runs (151 to 169 atoms): 211 to 424 s each on 16 vCPUs (AMD EPYC, AMD EPYC 9755, Intel Xeon).", "RPBE single point in our DFT code, with a search for lower electronic states, 4 runs (151 to 169 atoms): 202 to 353 s each on 16 vCPUs (AMD EPYC, AMD EPYC 9755).", "HSE06-D3(BJ) single point in our DFT code, with a search for lower electronic states, 2 runs (156 to 169 atoms): 47 to 48 s each on one H200.", "ωB97M-V single point in our DFT code, with a search for lower electronic states, 2 runs (156 to 169 atoms): 125 to 144 s each on one H200.", "search for a molecule's low forms with the learned potential OrbMol-v2, 6 runs (2 to 29 atoms): 13 to 932 s each on 8 vCPUs (AMD EPYC, Intel Xeon).", "r²SCAN+rVV10 relaxation of a molecule in our DFT code, with the learned potential OrbMol-v2 choosing the steps, 7 runs (2 to 29 atoms): 12 to 823 s each on 16 vCPUs (AMD EPYC, Intel Xeon).", "r²SCAN+rVV10 single point of a molecule in our DFT code, with a search for lower electronic states, 4 runs (2 to 16 atoms): 32 to 60 s each on 8 vCPUs (AMD EPYC).", "rev-vdW-DF2 single point of a molecule in our DFT code, with a search for lower electronic states, 4 runs (2 to 16 atoms): 18 to 34 s each on 8 vCPUs (AMD EPYC).", "RPBE single point of a molecule in our DFT code, with a search for lower electronic states, 4 runs (2 to 16 atoms): 9 to 20 s each on 8 vCPUs (AMD EPYC).", "HSE06-D3(BJ) single point of a molecule in our DFT code, with a search for lower electronic states, 5 runs (5 to 29 atoms): 9 to 19 s each on one H200.", "ωB97M-V single point of a molecule in our DFT code, with a search for lower electronic states, 5 runs (5 to 29 atoms): 10 to 29 s each on one H200.", "HSE06-D3(BJ) single point of a molecule in our DFT code, with a search for lower electronic states (2 atoms): 19 s on 8 vCPUs (AMD EPYC).", "ωB97M-V single point of a molecule in our DFT code, with a search for lower electronic states (2 atoms): 66 s on 8 vCPUs (AMD EPYC).", "HSE06-D3(BJ) single point in our DFT code, with a search for lower electronic states, 2 runs (151 atoms): 55 s each on one H100.", "ωB97M-V single point in our DFT code, with a search for lower electronic states, 2 runs (151 atoms): 136 to 137 s each on one H100.", "r²SCAN+rVV10 single point of a molecule in our DFT code, with a search for lower electronic states, 3 runs (18 to 29 atoms): 37 to 90 s each on 16 vCPUs (AMD EPYC).", "rev-vdW-DF2 single point of a molecule in our DFT code, with a search for lower electronic states, 2 runs (18 to 29 atoms): 32 to 74 s each on 16 vCPUs (AMD EPYC, Intel Xeon).", "RPBE single point of a molecule in our DFT code, with a search for lower electronic states, 2 runs (18 to 29 atoms): 17 s each on 16 vCPUs (AMD EPYC)."]}